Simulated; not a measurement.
{"formula": "CsK3S2", "space_group": "P-4m2", "property": "electric field gradients and quadrupole couplings", "method": {"name": "r²SCAN+rVV10", "program": "dft", "known_error": "In our tests on 74 crystals, 83 quadrupole couplings of various elements lay typically 10% from the measured ones, and within 25% four times in five, though small ones can be far off."}, "notes": ["The gradients are for atoms at rest. Vzz is the tensor's principal value of largest size. A coupling is the size of eQVzz/h, for the isotope's tabulated quadrupole moment Q (Stone, IAEA, INDC(NDS)-0833, 2021). A site's number counts its element's sites in the structure's order.", "The remaining notes are on the crystal's structure and ground state.", "The gap in r²SCAN+rVV10 is typically 20 to 30% too narrow, by our tests."], "caution": "Some of these results are doubtful; see the notes after them.", "structure": {"cell": {"a": 5.352, "c": 7.567}, "sites": [["Cs", "1a", 0, 0, 0], ["K", "1b", 0.5, 0.5, 0], ["K", "1c", 0.5, 0.5, 0.5], ["K", "1d", 0, 0, 0.5], ["S", "2g", 0, 0.5, 0.2667]], "relaxed_in": "r²SCAN+rVV10", "starting_structure": "a calculated one from the Open Quantum Materials Database"}, "values": {"sites": {"Cs": {"Vzz_1e21_V_per_m2": -2.87, "asymmetry": 0.0, "isotope": "133Cs", "quadrupole_coupling_size_MHz": 0.238, "highest_NQR_line_MHz": 0.051}, "K1": {"Vzz_1e21_V_per_m2": -0.73, "asymmetry": 0.0, "Vzz_axis": "along c", "isotope": "39K", "quadrupole_coupling_size_MHz": 1.06, "highest_NQR_line_MHz": 0.529}, "K2": {"Vzz_1e21_V_per_m2": 0.57, "asymmetry": 0.0, "Vzz_axis": "along c", "isotope": "39K", "quadrupole_coupling_size_MHz": 0.833, "highest_NQR_line_MHz": 0.417}, "K3": {"Vzz_1e21_V_per_m2": 0.85, "asymmetry": 0.0, "Vzz_axis": "along c", "isotope": "39K", "quadrupole_coupling_size_MHz": 1.24, "highest_NQR_line_MHz": 0.621}, "S": {"Vzz_1e21_V_per_m2": 1.79, "asymmetry": 0.99, "isotope": "33S", "quadrupole_coupling_size_MHz": 3.0, "highest_NQR_line_MHz": 1.73}}}, "ground_state": {"method": "r²SCAN+rVV10", "program": "dft", "energy_above_hull_meV_per_atom": 49, "magnetic_order": "none"}, "notes_on_the_results": {"notes": ["Where the asymmetry is near 1, Vzz's sign and axis say little.", "The remaining notes are on the crystal's structure and ground state.", "Another structure of this formula, one from Alexandria in space group Pmc2_1, lies 34 meV per atom below the crystal."]}, "run_times": {"this_property": ["r²SCAN+rVV10 single point with electric field gradients (6 atoms, 245 k-points): 14 s on 4 vCPUs (Intel Xeon)."]}}